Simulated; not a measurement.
{"formula": "Ca3MgO4", "space_group": "Cmmm", "property": "point defect", "of": {"defect": "O vacancy", "site": ["O", "4h", 0.2641, 0, 0.5]}, "method": {"name": "DD-RSH-CAM supercell at one k-point, with the atoms held where r²SCAN left them after a search in PBEsol, and corrected for its size", "program": "VASP 6.6.1, with our DFT code for the band gap and the permittivities, and pydefect 0.10.1 for the correction", "known_error": "Seven anion vacancies' levels were 0.2 eV from measured ones on average."}, "notes": ["In our tests on nine oxides of Zn, Cd or main-group metals, DD-RSH-CAM's gap was always wider than the measured one, by 0.7 eV on average. So this gap may be too wide, and levels may lie nearer one edge or both than is given.", "The remaining notes are on the crystal's structure and ground state.", "The gap in r²SCAN is typically 20 to 30% too narrow, by our tests."], "caution": "Some of these results are doubtful; see the notes after them.", "structure": {"cell": {"a": 6.602, "b": 9.329, "c": 3.302}, "sites": [["Ca", "2a", 0, 0, 0], ["Ca", "4f", 0.25, 0.25, 0.5], ["Mg", "2b", 0.5, 0, 0], ["O", "4h", 0.2641, 0, 0.5], ["O", "4i", 0, 0.2577, 0]], "relaxed_in": "r²SCAN", "starting_structure": "a calculated one from the Alexandria database"}, "values": {"host_band_gap_eV": 7.31, "stable_charges": [2, 1, 0], "further_charges_may_be_stable": true, "transition_levels": [{"charges": "+2/+1", "above_valence_band_eV": 3.53, "below_conduction_band_eV": 3.78}, {"charges": "+1/0", "above_valence_band_eV": 4.87, "below_conduction_band_eV": 2.44}]}, "ground_state": {"method": "r²SCAN", "program": "our DFT code", "energy_above_hull_meV_per_atom": 85, "magnetic_order": "none"}, "notes_on_the_results": {"notes": ["Charges from +2 to 0 were calculated, in a supercell of 72 atoms whose images lie 9.9 Å apart. There, at one mean-value k-point, away from Γ, VASP relaxed seven defect structures with PBEsol, and then, with r²SCAN, the best at each charge that the defect held. A relaxation stops, often at its first step in the second functional, once it is predicted to gain under 4 meV more in the first or 8 meV in the second, and that gain is counted. One that runs out of steps may have up to 50 meV left. The size correction (after Kumagai and Oba) uses a static permittivity of 16.3 to 19.0 by axis. Of two sites it is on the one that is lowest at a charge of +2, by 0.15 eV in PBEsol. Its other charges were started only there, and on another site its levels may differ.", "VASP then ran DD-RSH-CAM on three of the defect's structures and on the perfect cell, with the atoms held. Those are the states that were stable in r²SCAN or might become so, and the hybrid hasn't tested any other charge. The valence-band top is the perfect cell's highest level, moved by r²SCAN's step from its k-point to the true top, and the gap of 7.3 eV is DD-RSH-CAM's by our DFT code. DD-RSH-CAM's share of exact exchange falls from 100% at short range to 29% at long range, which is the inverse of the crystal's electronic permittivity, and is half way between at 0.3 Å.", "As the Fermi level rises through the gap, the defect's charge goes from +2 to +1, then 0. (+2/+1) lies 3.53 eV above the valence-band top and 3.78 eV below the conduction-band bottom. (+1/0) lies 4.87 eV above the valence-band top and 2.44 eV below the conduction-band bottom. No negative state was found to be stable in the gap.", "Counting from the valence-band top, the study from r²SCAN's energies, in HSE06's gap of 5.6 eV, has (+2/+1) at 2.50 eV; (+1/0) at 3.87 eV. That puts (+2/+1) 3.12 eV and (+1/0) 1.74 eV below HSE06's conduction-band bottom.", "At a charge of +2, its 2 nearest Mg (at first 2.27 Å away) move about 0.3 Å outwards, and its 4 nearest Ca (at first 2.33 to 2.40 Å away) move about 0.15 Å outwards. At a charge of +1, with one unpaired electron and 52% of the atoms' spin on four Ca and one O, its 2 nearest Mg (at first 2.27 Å away) move about 0.2 Å outwards, and its 4 nearest Ca (at first 2.33 to 2.40 Å away) move about 0.05 Å outwards. At a charge of 0, its 2 nearest Mg (at first 2.27 Å away) move about 0.1 Å outwards, and its 4 nearest Ca (at first 2.33 to 2.40 Å away) move by under 0.05 Å on average.", "No run was made at a negative charge, since the search stops where PBEsol shows no level of the defect's own for more electrons, so such a state isn't ruled out."]}, "run_times": {"this_property": ["Our DFT code, r²SCAN DFPT permittivity and Born charges with their ground state (8 atoms, 96 k-points, further k-points of its own for the field's response): 13 s on 4 vCPUs (AMD EPYC).", "Our DFT code, RPA@r²SCAN dielectric matrix at one q-point with its ground state (8 atoms, 9 k-points, 913 empty bands, 150 eV screening cutoff): 11 s on 16 vCPUs (AMD EPYC).", "Our DFT code, DD-RSH-CAM single point (8 atoms, 54 k-points): 13 s on 16 vCPUs (Intel Xeon).", "Our DFT code, DD-RSH-CAM's screened stand-in single point with band energies (8 atoms, 54 k-points, bands at 1 k-point): 15 s on 16 vCPUs (AMD EPYC).", "Our DFT code, r²SCAN single point (8 atoms, 96 k-points): 4 s on 4 vCPUs (AMD EPYC).", "Our DFT code, HSE06 single point with band energies (8 atoms, 54 k-points, bands at 1 k-point): 13 s on 16 vCPUs (AMD EPYC).", "Our DFT code, r²SCAN single point with band energies (8 atoms, 225 k-points, bands at 4 k-points): 6 s on 4 vCPUs (AMD EPYC).", "Our DFT code, r²SCAN DFPT Γ-point phonons, permittivity and Born charges with their ground state (8 atoms, 96 k-points, further k-points of its own for the field's response): 14 s on 16 vCPUs (AMD EPYC).", "pydefect, finite-size charge corrections, 9 runs: 2 to 3 s each on 4 vCPUs (AMD EPYC), summing to 19 s.", "Its runs, timed or not, include those on the perfect crystal, and the semilocal search for the defect's structures."]}}